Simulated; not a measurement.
{"material": "amorphous Hf₅₂Nb₃₁Ta₁₇ oxide", "family": "amorphous high-κ oxides", "design": {"base": "Hf", "second": "Ta", "second_percent": 17, "third": "Nb", "third_percent": 31, "fourth": null, "fourth_percent": 0, "nitrogen": 0}, "nominal_atomic_percent": {"Hf": 16.05, "Nb": 9.57, "O": 69.14, "Ta": 5.25}, "method": "One cell of this glass, which learned potentials quenched from the melt and DFT then relaxed. One cell's values scatter about the glass's. Springs kept the hot anions from pairing. So fast a quench leaves more disorder than a real glass has, and the composition may really crystallise or unmix. VASP then calculated the cells in r²SCAN+rVV10 at one k-point, without spin. A cell counts as relaxed if no force is over 0.15 eV/Å. A learned potential proposes how the ions follow a strain or a field, and directions in which it slides are pinned. That can leave one cell's modulus a fifth too high. The moduli are Voigt's averages, an upper bound. Neighbours are counted within 1.32 times the cation's usual distance to its three nearest anions, and their means are over the cations. The mean bond length averages each kind of bond's median. The formation energy is from the elements' crystals and molecules, whose runs had their own cutoff and k-meshes, with no correction. The electrons' responses are plain r²SCAN's. The spectrum is of independent electrons on a finer mesh, with the empty bands raised by HSE06's shift. Tauc's line is fitted where α is 30,000 to 200,000 per cm, and no gap is given where it ends well below the cells' lowest transitions. The index is at 633 nm, from ε∞ in a finite field, with that spectrum's dispersion.", "check_against_measurements": {"summary": "Against measurements on dense films and bulk glasses of oxides and oxynitrides, this method's mean error, and its root-mean-square error in a change, were: density 1% low and 5% (45 cases); Young's modulus 18% low and 21% (29 cases); index 1% high and 3% (34 cases); dielectric constant κ 3% low and 37% (76 cases); Tauc gap 13% low and 23% (31 cases, and 1 with no value). Over amorphous materials of all sorts, they were 1% high and 2% for 50 bond lengths, and 1% high and 13% for 53 coordination numbers. No formation energy or thermal conductivity was compared.", "properties": {"density": {"bar": "met", "least_change_taken_as_resolved": "12%"}, "Young's modulus": {"bar": "missed, with an error in a change of 21% (23% among films), against a bar of 11% and 64% for predicting no change", "least_change_taken_as_resolved": "26%"}, "refractive index": {"bar": "missed, with an error in a change of 4.1% among films, against a bar of 3.5% and 19% for predicting no change", "least_change_taken_as_resolved": "7%"}, "dielectric constant κ": {"bar": "missed, with an error in a change of 37% (45% among films), against a bar of 15% and 90% for predicting no change", "least_change_taken_as_resolved": "57%"}, "Tauc gap": {"bar": "missed, with an error in a change of 23%, against a bar of 9% and 39% for predicting no change", "least_change_taken_as_resolved": "26%"}, "mean bond length": {"bar": "missed, with an error in a change of 2.7% among films, against a bar of 2% and 22% for predicting no change", "least_change_taken_as_resolved": "4%"}, "mean coordination number": {"bar": "missed, with an error in a change of 13% (15% among films), against a bar of 10% and 69% for predicting no change", "least_change_taken_as_resolved": "17%"}}}, "atoms_in_the_cell": {"Hf": 16, "Nb": 9, "O": 67, "Ta": 5}, "density_g_per_cm3": 7.309, "youngs_modulus_gpa": 115.5, "mean_coordination": 6.067, "mean_bond_length_angstrom": 2.04, "formation_energy_ev_per_atom": -3.315, "static_dielectric_constant": 18.855, "refractive_index": 2.113, "tauc_gap_ev": 4.471, "bulk_modulus_gpa": 87.343, "shear_modulus_gpa": 45.131, "electronic_dielectric_constant": 4.291, "hse06_gap_between_levels_at_gamma_ev": 4.046, "failures": [], "structure_from_the_learned_potential": {"cubic_cell_side_angstrom": 10.949, "positions_angstrom": {"Hf": [[9.338, 9.417, 2.261], [10.253, 2.258, 9.103], [0.814, 4.296, 1.136], [2.668, 7.229, 6.172], [6.499, 3.123, 2.879], [0.742, 6.797, 3.259], [2.141, 9.6, 2.952], [6.006, 10.19, 2.129], [3.722, 1.262, 1.753], [7.236, 7.652, 0.252], [3.97, 6.883, 1.09], [2.535, 1.931, 8.533], [0.313, 0.757, 0.556], [4.293, 3.929, 10.623], [8.855, 5.454, 2.269], [10.474, 4.912, 5.602]], "Nb": [[3.379, 4.067, 2.878], [7.455, 4.287, 10.344], [2.585, 10.385, 5.934], [4.438, 2.294, 5.487], [7.278, 9.559, 5.27], [1.384, 5.058, 8.612], [8.106, 2.155, 6.159], [5.706, 6.314, 4.349], [6.892, 6.855, 7.608]], "O": [[4.973, 6.95, 7.59], [3.04, 3.967, 9.073], [10.308, 0.756, 2.473], [9.171, 9.238, 5.322], [5.006, 3.867, 4.194], [7.071, 0.044, 9.322], [9.012, 3.736, 9.658], [7.074, 5.278, 3.314], [8.632, 8.27, 9.919], [2.409, 6.511, 8.043], [5.543, 8.211, 1.383], [5.822, 1.226, 2.924], [4.449, 10.12, 9.379], [1.601, 10.898, 4.428], [2.204, 2.808, 1.71], [10.084, 3.725, 2.391], [9.587, 1.209, 5.29], [6.044, 8.183, 4.311], [10.236, 9.866, 0.497], [7.149, 5.454, 8.8], [6.934, 8.761, 6.917], [0.863, 3.117, 8.13], [3.182, 2.984, 6.518], [3.381, 2.222, 3.707], [0.078, 2.759, 0.108], [7.687, 10.079, 3.314], [3.628, 1.811, 10.467], [1.739, 4.939, 3.079], [5.422, 5.574, 10.948], [8.506, 7.63, 2.055], [3.353, 7.671, 10.283], [2.714, 8.657, 4.704], [4.047, 10.295, 2.687], [6.779, 6.024, 5.937], [3.374, 8.958, 7.213], [5.338, 0.414, 0.621], [6.218, 2.657, 6.117], [4.161, 0.37, 5.539], [1.01, 0.963, 9.597], [8.162, 5.865, 0.342], [8.818, 3.883, 6.103], [4.536, 1.465, 8.086], [6.056, 2.937, 9.995], [2.951, 5.028, 0.86], [1.886, 0.53, 7.201], [7.068, 0.301, 5.761], [10.781, 6.068, 1.641], [8.162, 2.59, 3.846], [4.747, 3.203, 1.594], [0.147, 8.768, 3.063], [2.403, 7.662, 2.183], [6.115, 7.986, 9.473], [0.253, 3.278, 4.751], [4.486, 5.804, 2.77], [9.67, 10.031, 8.274], [10.924, 5.406, 7.464], [8.738, 1.775, 7.831], [1.173, 6.266, 5.209], [9.832, 6.043, 4.052], [7.581, 3.661, 1.279], [7.621, 9.77, 0.765], [8.979, 7.182, 7.293], [0.722, 5.284, 10.267], [0.8, 8.576, 6.653], [4.102, 6.182, 5.269], [9.402, 0.951, 10.414], [2.008, 0.064, 1.412]], "Ta": [[9.954, 8.715, 6.966], [4.308, 8.305, 8.848], [5.355, 0.821, 9.628], [8.681, 10.156, 9.97], [10.035, 2.184, 3.715]]}}, "structure_relaxed_by_dft": {"cubic_cell_side_angstrom": 10.88, "positions_angstrom": {"Hf": [[9.223, 9.34, 2.224], [10.26, 2.181, 8.963], [0.784, 4.224, 1.014], [2.434, 7.246, 6.157], [6.443, 3.135, 2.973], [0.602, 6.781, 3.006], [2.144, 9.536, 2.991], [5.934, 10.174, 2.083], [3.653, 1.3, 1.785], [7.03, 7.478, 0.362], [3.903, 6.873, 1.171], [2.556, 1.96, 8.458], [0.272, 0.591, 0.462], [4.37, 3.937, 10.681], [8.726, 5.295, 2.255], [10.474, 5.043, 5.62]], "Nb": [[3.295, 4.101, 2.949], [7.477, 4.251, 10.239], [2.269, 10.383, 5.94], [4.41, 2.19, 5.517], [7.29, 9.336, 5.134], [1.796, 5.1, 8.575], [8.159, 2.135, 6.093], [5.634, 6.104, 4.674], [6.715, 7.125, 7.968]], "O": [[5.084, 7.74, 7.35], [3.316, 4.014, 8.962], [10.134, 0.673, 2.323], [9.201, 8.978, 4.942], [4.948, 3.889, 4.299], [6.99, 10.848, 9.235], [9.0, 3.666, 9.503], [6.946, 5.264, 3.385], [8.005, 8.021, 9.491], [2.789, 6.733, 8.24], [5.467, 8.17, 1.534], [5.807, 1.238, 3.001], [4.286, 10.17, 9.417], [1.394, 10.852, 4.338], [2.185, 2.829, 1.729], [10.032, 3.609, 2.259], [9.483, 1.104, 5.127], [5.988, 8.007, 4.493], [10.071, 9.615, 0.346], [6.909, 5.423, 8.815], [7.701, 8.405, 6.861], [0.95, 3.238, 8.233], [3.187, 2.999, 6.51], [3.352, 2.214, 3.74], [0.086, 2.611, 0.07], [7.572, 10.01, 3.28], [3.607, 1.903, 10.426], [1.624, 4.946, 3.009], [5.465, 5.597, 0.239], [8.407, 7.517, 2.057], [3.096, 7.886, 10.514], [2.81, 8.716, 4.75], [4.012, 10.279, 2.665], [6.611, 5.992, 6.227], [2.961, 9.07, 7.337], [5.341, 0.535, 0.644], [6.279, 2.531, 5.988], [3.963, 0.345, 5.578], [1.062, 0.883, 9.481], [8.164, 5.802, 0.287], [8.981, 3.808, 6.301], [4.545, 1.479, 7.998], [6.063, 2.886, 9.958], [2.906, 5.033, 0.779], [1.666, 0.815, 7.052], [6.985, 0.034, 5.854], [10.586, 5.933, 1.438], [8.213, 2.771, 3.877], [4.711, 3.226, 1.695], [0.155, 8.771, 2.835], [2.371, 7.605, 2.272], [5.637, 7.722, 9.643], [0.228, 3.295, 4.686], [4.311, 5.766, 2.882], [9.644, 9.608, 8.245], [1.246, 5.363, 6.817], [8.78, 1.553, 7.718], [0.932, 6.688, 4.938], [9.728, 5.835, 3.937], [7.498, 3.65, 1.307], [7.543, 9.573, 0.698], [9.772, 6.64, 6.904], [0.737, 5.226, 10.031], [0.743, 8.867, 6.407], [3.901, 6.126, 5.433], [9.327, 0.824, 10.191], [1.967, 0.09, 1.425]], "Ta": [[9.848, 8.458, 6.697], [3.916, 8.387, 8.901], [5.355, 0.874, 9.574], [8.617, 9.948, 9.809], [10.049, 2.164, 3.623]]}}, "run_times": ["melt and quench on the learned potential PET-MAD-S 1.6 (with VASP's single points, to correct its pressure), 6 runs (97 to 104 atoms): 6,403 to 7,323 s each on 4 vCPUs (AMD EPYC).", "r²SCAN+rVV10 relaxation in VASP, 6 runs (97 to 104 atoms): 302 to 1,619 s each on 16 vCPUs (AMD EPYC, Intel Xeon).", "r²SCAN response to a field in VASP, 4 runs (97 to 104 atoms): 1,850 to 2,502 s each on 16 vCPUs (AMD EPYC, Intel Xeon).", "r²SCAN+rVV10 force constants in VASP, 4 runs (97 to 104 atoms): 515 to 770 s each on 16 vCPUs (AMD EPYC).", "r²SCAN+rVV10 elastic constants in VASP, 4 runs (97 to 104 atoms): 931 to 1,492 s each on 16 vCPUs (Intel Xeon).", "HSE06 levels in VASP, 4 runs (97 to 104 atoms): 203 to 241 s each on 16 vCPUs (AMD EPYC, Intel Xeon).", "r²SCAN optical spectrum in VASP, 4 runs (97 to 104 atoms): 636 to 828 s each on 16 vCPUs (AMD EPYC, Intel Xeon).", "r²SCAN+rVV10 elastic constants in VASP, with no result, 2 runs: 937 to 1,151 s each on 16 vCPUs (Intel Xeon).", "r²SCAN response to a field in VASP (again, by damped steps, as the Born charges had missed their sum rule) (97 atoms): 2,893 s on 16 vCPUs (AMD EPYC)."]}